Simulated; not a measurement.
{"material": "GaN with In on 50% of the cation sites, stress-free", "series": ["GaN with 24 X on cation sites, in a cell of 48 formula units, stress-free: the element X changes", "GaN with n In on cation sites, in a cell of 48 formula units, stress-free: the number n changes"], "method": "Plane-wave PAW DFT in our DFT code, with static nuclei, in a neutral periodic cell of 48 formula units, Ga24In24N48. Structures were searched with the learned potential PET-MAD, which also proposed the steps, and relaxed on r²SCAN+rVV10's forces at the k-point (¼, ¼, ¼). Values in r²SCAN, PBEsol and LDA are each relaxed again in that functional, on its own lattice, and HSE06's are single points on the r²SCAN+rVV10 structures. Energies, gaps and charges are taken on four k-points that include Γ, after a search for lower electronic states, which also tries spin in the main method, and in the others if the gap is narrow. A gap is between the last filled and the first empty level there, a defect's included. The smooth cutoff is centred at 570 eV, or 510 eV in HSE06. The cell's size and c/a are free, and it keeps its hexagonal shape. The cations are in one fixed quasi-random arrangement. Coordinations are Hoppe's effective ones, with their weighted bond lengths. The dopants' and vacancies' sites aren't searched again in the reversed state, so it can differ in energy. Uniform reversal is a climbing elastic band on which the columns of atoms along c are held in step. The atoms are otherwise free. A barrier is its top over the starting state. That top wasn't tested for a second unstable direction, so a lower way may lie beside it. The polarisation is half the charge that a reversal moves along c, by Berry phases. Those phases, and the images' and the reversed state's energies, are at (¼, ¼, ¼). The steepest slope is the field along c at which the band's own path would run downhill throughout. Nothing is relaxed in a field, so it only estimates the intrinsic coercive field. Real films switch by nuclei and moving walls, at lower fields. The free path holds no atoms, and its barrier depends on the cell's size. It was searched with PET-MAD, on which its way between the saddles rests. The other methods have only the saddle that is highest in the main one.", "known_errors": ["The checks against measurements give mean differences, for r²SCAN+rVV10 unless another method is named. Our marks were set beforehand. A value's is in brackets, and changes between compositions or stresses have to be within 50% of their size, with 80% going the right way.", "The polarisation, against the remanent one of AlScN, AlBN, AlYN, AlGdN, GaScN and ZnMgO films: 7% off on 15 values (mark 10%); the changes are 37% off; 6 of 6 go the right way. This met our marks.", "The steepest slope of a uniform reversal's energy against its polarisation, in stress-free cells, against alloy films' coercive fields: 4.0 times as large on 9 values (mark 50%). This missed our marks. In clamped AlScN it's 6 times. Films switch by nuclei and moving walls.", "That slope's relative changes, against those of coercive fields: the changes are 39% off; 12 of 14 go the right way. This met our marks.", "Barriers have no measured values. Other dopants weren't checked, nor the effects of vacancies.", "VASP's r²SCAN+rVV10 differs by 1% on 6 barriers (of 228 meV per formula unit on average).", "In undoped crystals, on 24 barriers (of 409 meV per formula unit on average), the differences from the RPA are 3% for r²SCAN+rVV10, 4% for r²SCAN, 8% for PBEsol, 4% for LDA and 2% for HSE06.", "The free path is searched twice, the second time harder, and the lower sound one is kept. ", "Our DFT code warns that the Berry phases' mesh is coarse, but 2×2×4 k-points changed 7 polarisations by 0.2% at most.", "Another quasi-random arrangement of the dopants changed 12 uniform barriers by 4% on average, and 19 meV per formula unit at most."], "starting_state": {"r²SCAN+rVV10": {"a_A": 3.356, "c_A": 5.433, "c_over_a": 1.619, "mean_u": 0.3784, "least_and_most_buckling_of_a_column_A": [0.56, 0.78], "volume_per_cation_site_A3": 26.5, "by_element": {"Ga": {"coordination": 4.0, "bond_A": 1.967, "bader_charge_e": 1.65}, "In": {"coordination": 4.0, "bond_A": 2.138, "bader_charge_e": 1.56}, "N": {"coordination": 3.8, "bond_A": 2.033, "bader_charge_e": -1.61}}}, "gap_eV": {"r²SCAN+rVV10": 0.9, "HSE06": 1.68}}, "uniform_reversal": {"by the layered hexagonal structure": {"motion": "Each buckled layer flattens, and buckles the other way.", "barrier_meV_per_formula_unit": {"r²SCAN+rVV10": 372.0, "r²SCAN": 379.9, "PBEsol": 364.4, "LDA": 379.1, "HSE06": 387.4}, "polarisation_uC_per_cm2": {"r²SCAN+rVV10": 118.9, "r²SCAN": 118.2, "PBEsol": 118.9, "LDA": 121.5}, "steepest_slope_as_a_field_there_and_back_MV_per_cm": {"r²SCAN+rVV10": [33.2, 33.1], "r²SCAN": [33.4, 33.3], "PBEsol": [33.2, 33.0], "LDA": [34.5, 34.3]}, "reversed_state's_energy_meV_per_formula_unit": {"r²SCAN+rVV10": 0.8, "r²SCAN": 0.8, "PBEsol": 0.6, "LDA": 0.6}, "r²SCAN+rVV10": {"anions'_mean_travel_against_the_cations_A": 1.321, "effective_charge_of_an_anion_over_that_travel_e": -2.98, "images": {"charge_switched_uC_per_cm2": [0.0, 6.6, 16.3, 31.5, 54.4, 84.5, 118.6, 152.6, 182.8, 206.0, 221.4, 231.1, 237.7], "energy_meV_per_formula_unit": [0.0, 19.3, 71.9, 150.8, 247.7, 336.6, 373.1, 337.0, 248.7, 152.0, 73.1, 20.2, 0.8], "largest_force_left_eV_per_A": 0.07}}, "top": {"r²SCAN+rVV10": {"a_A": 3.514, "c_A": 4.833, "c_over_a": 1.375, "mean_u": 0.4998, "least_and_most_buckling_of_a_column_A": [0.0, 0.01], "volume_per_cation_site_A3": 25.83, "by_element": {"Ga": {"coordination": 3.5, "bond_A": 1.966, "bader_charge_e": 1.67}, "In": {"coordination": 4.3, "bond_A": 2.174, "bader_charge_e": 1.63}, "N": {"coordination": 3.6, "bond_A": 2.05, "bader_charge_e": -1.65}}}, "gap_eV": {"r²SCAN+rVV10": 0.88, "HSE06": 1.62}}}}, "lowest_free_path_found": {"search": "PET-MAD relaxed 10 paths, towards 1 reversed state. The one that was kept, by its r²SCAN+rVV10 top, began as the route by the layered hexagonal structure, taken by single columns. It has 21 high summits in PET-MAD, of which r²SCAN+rVV10 refined 1.", "barrier_meV_per_formula_unit": {"r²SCAN+rVV10": 103.0, "r²SCAN": 95.8, "PBEsol": 95.3, "LDA": 102.8, "HSE06": 92.6}, "r²SCAN+rVV10": {"barrier_eV_per_cell": 4.94, "barrier_over_the_lowest_uniform_one": 0.28, "columns_at_the_top": {"under a fifth of the way": 9, "on their way": 1, "over four fifths of the way": 14}}, "top": {"r²SCAN+rVV10": {"a_A": 3.37, "c_A": 5.529, "c_over_a": 1.641, "mean_u": 0.5229, "least_and_most_buckling_of_a_column_A": [-0.81, 0.8], "volume_per_cation_site_A3": 27.19, "by_element": {"Ga": {"coordination": 3.9, "bond_A": 1.961, "bader_charge_e": 1.65}, "In": {"coordination": 4.0, "bond_A": 2.138, "bader_charge_e": 1.56}, "N": {"coordination": 3.7, "bond_A": 2.029, "bader_charge_e": -1.61}}}, "gap_eV": {"r²SCAN+rVV10": 0.9, "HSE06": 1.67}}}, "changes": {"from": "GaN, stress-free", "the barrier to uniform reversal by the layered hexagonal structure, in meV per formula unit": {"r²SCAN+rVV10": -118.2, "r²SCAN": -115.5, "PBEsol": -103.7, "LDA": -107.9, "HSE06": -102.3, "methods_agree_on_the_sign": "yes"}, "the barrier on the lowest free path found, in meV per formula unit": {"r²SCAN+rVV10": -23.2, "r²SCAN": -24.2, "PBEsol": -23.2, "LDA": -23.8, "HSE06": -23.8, "methods_agree_on_the_sign": "yes"}, "the polarisation that reverses by the layered hexagonal structure, in μC/cm²": {"r²SCAN+rVV10": -15.3, "r²SCAN": -15.3, "PBEsol": -14.8, "LDA": -15.1, "methods_agree_on_the_sign": "yes"}}, "r²SCAN+rVV10_structure_at_the_top_by_the_layered_hexagonal_structure": {"cell_A": [[10.541, 0.0, 0.0], [0.0, 12.172, 0.0], [0.0, 0.0, 9.665]], "fractional_positions": {"Ga": "0.9965 0.0106 0.9673; 0.1581 0.2445 0.9666; 0.9921 0.0051 0.4715; 0.1606 0.2505 0.4735; 0.9922 0.1750 0.7072; 0.1536 0.4122 0.7137; 0.9965 0.6684 0.2199; 0.9912 0.4973 0.4732; 0.9933 0.6576 0.7160; 0.3379 0.1719 0.2251; 0.5004 0.4122 0.2240; 0.5080 0.2498 0.4766; 0.5066 0.9217 0.2230; 0.5091 0.9206 0.7162; 0.8361 0.2508 0.9699; 0.6737 0.0020 0.4747; 0.8324 0.2508 0.4698; 0.6745 0.1676 0.7169; 0.8329 0.4141 0.7098; 0.6701 0.4955 0.9664; 0.8335 0.9119 0.2269; 0.6724 0.4970 0.4738; 0.8347 0.7458 0.4744; 0.6754 0.6633 0.7151", "In": "0.0002 0.1643 0.2284; 0.1623 0.4116 0.2238; 0.9931 0.4919 0.9640; 0.1592 0.7553 0.9665; 0.1641 0.9225 0.2231; 0.1548 0.7495 0.4708; 0.1622 0.9226 0.7161; 0.3351 0.0052 0.9684; 0.5047 0.2521 0.9671; 0.3394 0.0088 0.4711; 0.3312 0.1728 0.7169; 0.5080 0.4173 0.7172; 0.3293 0.4919 0.9681; 0.5062 0.7479 0.9657; 0.3339 0.6658 0.2214; 0.3315 0.4891 0.4712; 0.5100 0.7530 0.4730; 0.3318 0.6656 0.7172; 0.6755 0.0022 0.9671; 0.6658 0.1632 0.2254; 0.8278 0.4206 0.2259; 0.8357 0.7498 0.9662; 0.6692 0.6659 0.2237; 0.8353 0.9165 0.7138", "N": "0.9833 0.9949 0.2295; 0.1781 0.2382 0.2372; 0.9950 0.1678 0.4720; 0.1469 0.4117 0.4629; 0.9974 0.0187 0.7094; 0.1497 0.2554 0.7030; 0.9962 0.1705 0.9639; 0.1603 0.3987 0.9742; 0.9962 0.5136 0.2218; 0.1540 0.7454 0.2221; 0.9852 0.6558 0.4861; 0.1557 0.9279 0.4645; 0.9960 0.4933 0.7160; 0.1501 0.7471 0.7150; 0.9996 0.6598 0.9498; 0.1531 0.9306 0.9744; 0.3510 0.0100 0.2223; 0.4917 0.2543 0.2200; 0.3369 0.1862 0.4786; 0.5149 0.4089 0.4780; 0.3451 0.9945 0.7170; 0.5171 0.2430 0.7225; 0.3201 0.1779 0.9631; 0.5123 0.4246 0.9629; 0.3440 0.4910 0.2220; 0.4998 0.7656 0.2203; 0.3342 0.6658 0.4727; 0.5159 0.9259 0.4827; 0.3163 0.4870 0.7170; 0.5187 0.7522 0.7183; 0.3303 0.6660 0.9658; 0.5045 0.9187 0.9561; 0.6713 0.9865 0.2258; 0.8340 0.2524 0.2328; 0.6688 0.1653 0.4672; 0.8329 0.4137 0.4758; 0.6639 0.0096 0.7156; 0.8306 0.2523 0.7063; 0.6825 0.1728 0.9736; 0.8192 0.4065 0.9597; 0.6506 0.4939 0.2339; 0.8454 0.7544 0.2258; 0.6806 0.6589 0.4638; 0.8333 0.9133 0.4743; 0.6819 0.5066 0.7061; 0.8330 0.7404 0.7147; 0.6722 0.6509 0.9744; 0.8499 0.9216 0.9669"}}, "run_times": ["one route's r²SCAN+rVV10 relaxations and elastic bands in our DFT code, with starts and steps from PET-MAD (96 atoms): 816 s on 4 vCPUs (AMD EPYC).", "a search for paths with PET-MAD, and its r²SCAN+rVV10 saddles in our DFT code (96 atoms): 2,339 s on 8 vCPUs (AMD EPYC).", "a search for paths with PET-MAD, and its r²SCAN+rVV10 saddles in our DFT code (96 atoms): 4,551 s on 16 vCPUs (AMD EPYC).", "r²SCAN+rVV10 single points in our DFT code, with a search for lower electronic states and Bader charges (96 atoms): 419 s on 16 vCPUs (AMD EPYC).", "the phases, bands and saddle relaxed again in r²SCAN, in our DFT code, with steps from PET-MAD (96 atoms): 1,089 s on 8 vCPUs (AMD EPYC).", "r²SCAN single points in our DFT code, with a search for lower electronic states (96 atoms): 73 s on 16 vCPUs (AMD EPYC).", "the phases, bands and saddle relaxed again in PBEsol, in our DFT code, with steps from PET-MAD (96 atoms): 642 s on 8 vCPUs (AMD EPYC).", "PBEsol single points in our DFT code, with a search for lower electronic states (96 atoms): 408 s on 16 vCPUs (AMD EPYC).", "the phases, bands and saddle relaxed again in LDA, in our DFT code, with steps from PET-MAD (96 atoms): 483 s on 8 vCPUs (AMD EPYC).", "LDA single points in our DFT code, with a search for lower electronic states (96 atoms): 267 s on 16 vCPUs (AMD EPYC).", "HSE06 single points in our DFT code, with a search for lower electronic states (96 atoms): 171 s on one H200.", "r²SCAN+rVV10 single points in our DFT code, with a search for lower electronic states and Berry phases (96 atoms): 169 s on 8 vCPUs (AMD EPYC).", "r²SCAN single points in our DFT code, with a search for lower electronic states and Berry phases (96 atoms): 121 s on 16 vCPUs (AMD EPYC).", "PBEsol single points in our DFT code, with a search for lower electronic states and Berry phases (96 atoms): 106 s on 16 vCPUs (AMD EPYC).", "LDA single points in our DFT code, with a search for lower electronic states and Berry phases (96 atoms): 72 s on 16 vCPUs (AMD EPYC)."]}